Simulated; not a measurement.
{"material": "Pnma Co₂Si(100) on P4/nmm ZrS(001)", "family": "joints between two conductors", "design": {"substrate": "ZrS", "film": "Co2Si", "fit": 1}, "method": "One abrupt interface between two stoichiometric slabs in vacuum, at 0 K, with the film strained to the substrate. Indices are on the axes of each space group's standard setting. Each crystal was relaxed beforehand in r²SCAN+rVV10 in VASP. The learned potential PET-MAD ranked its faces and endings, and with D3 chose the arrangement, and but for magnetic metals and some other magnets set the film's thinning and inner displacements and each slab's far face, which DFT holds as they are. r²SCAN+rVV10 in our DFT code (PAW, 480 eV, dipole correction) relaxed up to 6 Å on each side of the interface, and the same atoms of each slab alone, for up to three pairs of endings. The values are those of the pair with the highest work of separation less the cost of its two cuts, which is the potential's less what the bare slabs gain in DFT.", "check_against_measurements": {"summary": "The works were compared with published values for 30 pairs. The 6 pairs of solid elements, whose values rest on estimated surface energies, were 0.27 J/m² off (root mean square), but the 24 of a metal on a carbide, nitride or boride, mostly measured as liquid drops and then raised by 28% (the median by which the solid metals' calculated surface energies exceed their liquids' measured surface tensions), were 1.3 J/m² too high on average, and their differences hardly beat predicting none (1.15 against 1.26 J/m²). The work functions of 41 faces, nearly all of elements, were 0.31 eV off, and 0.11 eV too low on average. Works between other compounds, and the distance, are unchecked. About a fifth of the library was added after this comparison: most of its magnets, ordered alloys and semimetals, every crystal of over 24 atoms, and those with Pr, Nd or a noble gas.", "properties": {"work of separation": {"bar": "missed, with an error in a change of 1.18 J/m², against a bar of 0.45 and 1.44 for predicting no change", "least_change_taken_as_resolved": "1.45 J/m²"}, "contact potential": {"bar": "missed, with an error in a change of 0.41 eV, against a bar of 0.30 and 0.82 for predicting no change", "least_change_taken_as_resolved": "0.45 eV"}}}, "warnings": ["Co₂Si is taken to have no magnetic order, and so has no spin here, whether or not r²SCAN would give it a moment.", "Nothing tests how far the two crystals would react in time, or whether this interface could be grown. Other faces, endings or oxygen contents can give very different values."], "caution": "Some of these results are doubtful; see the notes after them.", "substrate": {"formula": "ZrS", "space_group": "P4/nmm", "lattice_lengths_A": [3.592, 3.592, 5.526], "face": "(001)", "cells_in_the_ending": 1, "outer_planes_before_relaxing": "S, Zr at 0.6 Å, Zr at 2.7 Å", "on_the_relaxed_bare_face": "each element's outermost atom lies at a depth of 0.0 Å for S and 0.7 Å for Zr", "bare_work_function_eV": 3.31}, "film": {"formula": "Co2Si", "space_group": "Pnma", "lattice_lengths_A": [4.798, 3.659, 6.982], "face": "(100)", "cells_in_the_ending": 1, "outer_planes_before_relaxing": "Co, CoSi at 0.7 Å, CoSi at 1.3 Å, Co at 2.0 Å", "on_the_relaxed_bare_face": "each element's outermost atom lies at a depth of 0.0 Å for Co and 0.6 Å for Si", "note": "The lattice lengths are the unstrained crystal's, and the bare levels the strained film's.", "bare_work_function_eV": 4.43}, "fit": "1 cell of Co₂Si(100) on 2 of ZrS(001), with [010] along [100], in 25.8 Å² and 54 atoms; the film is strained by +2.9% and −1.8% in the plane and −0.1% along its normal", "values": {"work_of_separation_J_per_m2": 3.48, "shortest_distance_across_A": 2.25, "contact_potential_eV": 1.12}, "standard_errors": {}, "definitions": {"work_of_separation_J_per_m2": "The energy to part the interface into two relaxed slabs, with the film still strained.", "shortest_distance_across_A": "The shortest distance between an atom of the substrate and one of the film.", "contact_potential_eV": "The film's work function less the substrate's, on the bare faces that join."}, "search": ["the learned potential PET-MAD, with D3's dispersion, relaxed 30 placings of 3 pairs of endings, and has a work of separation of 3.45 J/m² for this one", "ZrS ends, before relaxing and in one cell of its face, in S, Zr at 0.6 Å, Zr at 2.7 Å", "Co₂Si ends, before relaxing and in one cell of its face, in Co, CoSi at 0.7 Å, CoSi at 1.3 Å, Co at 2.0 Å"], "other_endings": ["in the same DFT with Co₂Si ending in Co, Co at 0.4 Å, CoSi at 1.1 Å, CoSi at 1.7 Å, which ranks 0.51 J/m² behind: contact potential +0.73 eV and work of separation 3.10 J/m², with a bare work function of 4.04 eV for Co₂Si and Co–S nearest across (its joined cell's furthest atom, of Zr, moved 1.30 Å; less sure, for a rearranged joined cell)", "in the same DFT with Co₂Si ending in CoSi, CoSi at 0.7 Å, Co at 1.4 Å, Co at 1.8 Å, which ranks 0.68 J/m² behind: contact potential +1.46 eV and work of separation 2.93 J/m², with a bare work function of 4.77 eV for Co₂Si and Co–S nearest across (its joined cell's furthest atom, of Zr, moved 2.08 Å; less sure, for a rearranged joined cell)"], "bonding": "shortest distance across 2.25 Å (Co–S, the film's atom first); contacts within 1.17 times their covalent radii and 0.7 Å of both atoms' shortest: Co–S 3.9 per nm² at 2.25 Å, Si–Zr 11.6 per nm² at 2.66–2.71 Å, Co–Zr 31.0 per nm² at 2.70–3.39 Å", "structure": {"cell_A": [[3.592, 0.0, 0.0], [0.0, 7.184, 0.0], [0.0, 0.0, 40.96]], "symbols": "S Zr Zr S S Zr Zr S S Zr Zr S S Zr Zr S S Zr Zr S S Zr Zr S Co Co Si Si Co Co Co Co Si Si Co Co Co Co Si Si Co Co Co Co Si Si Co Co Co Co Si Si Co Co", "substrate_atoms": 24, "positions_from_the_learned_potential_A": [[1.79, 7.17, 6.78], [3.59, 1.79, 7.5], [1.8, 7.17, 9.45], [0.0, 1.79, 10.16], [1.8, 0.0, 12.48], [0.0, 1.8, 13.1], [1.8, 0.0, 15.17], [0.0, 1.8, 15.79], [1.8, 0.03, 17.92], [0.0, 1.81, 18.86], [1.8, 5.4, 21.43], [3.59, 7.18, 20.72], [1.79, 3.58, 6.78], [3.59, 5.38, 7.5], [1.8, 3.58, 9.45], [0.0, 5.38, 10.16], [1.8, 3.59, 12.48], [0.0, 5.39, 13.1], [1.8, 3.59, 15.17], [0.0, 5.39, 15.79], [1.8, 3.57, 17.94], [0.0, 5.38, 18.77], [1.8, 1.77, 21.82], [0.0, 3.59, 20.85], [1.8, 2.97, 34.18], [1.8, 0.45, 33.58], [1.8, 5.3, 33.61], [0.01, 1.74, 33.28], [0.0, 4.04, 32.92], [0.0, 6.41, 32.45], [1.8, 2.49, 31.96], [1.8, 4.93, 31.31], [1.8, 0.11, 31.26], [0.01, 3.72, 30.69], [0.01, 1.36, 30.65], [0.0, 6.1, 30.02], [1.8, 2.9, 29.59], [1.8, 0.46, 28.99], [1.8, 5.27, 28.87], [0.01, 1.68, 28.37], [0.0, 4.05, 28.24], [0.01, 6.48, 27.63], [1.8, 2.52, 27.22], [1.8, 4.93, 26.57], [1.8, 0.12, 26.56], [0.01, 3.72, 25.95], [0.01, 1.34, 25.97], [0.01, 6.08, 25.21], [1.8, 2.94, 24.75], [1.8, 0.44, 24.32], [1.8, 5.25, 24.11], [0.0, 1.78, 23.82], [0.01, 4.07, 23.19], [0.0, 6.76, 22.89]], "relaxed_positions_A": [[1.79, 7.17, 6.78], [3.59, 1.79, 7.5], [1.8, 7.17, 9.45], [0.0, 1.79, 10.16], [1.8, 0.0, 12.48], [0.0, 1.8, 13.1], [1.8, 0.0, 15.17], [0.0, 1.8, 15.79], [1.8, 0.01, 17.94], [0.0, 1.8, 18.83], [1.8, 5.35, 21.5], [3.59, 7.15, 20.75], [1.79, 3.58, 6.78], [3.59, 5.38, 7.5], [1.8, 3.58, 9.45], [0.0, 5.38, 10.16], [1.8, 3.59, 12.48], [0.0, 5.39, 13.1], [1.8, 3.59, 15.17], [0.0, 5.39, 15.79], [1.8, 3.56, 17.92], [0.0, 5.35, 18.76], [1.8, 1.79, 21.79], [0.0, 3.56, 20.75], [1.8, 3.01, 34.24], [1.8, 0.49, 33.65], [1.8, 5.34, 33.68], [0.0, 1.78, 33.34], [0.0, 4.08, 32.98], [0.0, 6.45, 32.51], [1.8, 2.53, 32.02], [1.8, 4.97, 31.38], [1.8, 0.15, 31.32], [0.0, 3.76, 30.75], [0.0, 1.4, 30.71], [0.0, 6.14, 30.08], [1.8, 2.94, 29.65], [1.8, 0.5, 29.05], [1.8, 5.31, 28.93], [0.0, 1.72, 28.43], [0.0, 4.07, 28.28], [0.0, 6.53, 27.7], [1.8, 2.55, 27.26], [1.8, 4.99, 26.63], [1.8, 0.17, 26.61], [0.0, 3.77, 25.98], [0.0, 1.4, 26.01], [0.0, 6.12, 25.28], [1.8, 2.93, 24.81], [1.8, 0.48, 24.39], [1.8, 5.31, 24.15], [0.0, 1.78, 23.83], [0.0, 4.12, 23.47], [0.0, 6.74, 22.96]], "largest_force_eV_per_A": 0.046}, "notes_on_the_results": {"warnings": ["The joined cell has rearranged, moving an atom of Zr in ZrS by 2.1 Å, and another search could end elsewhere.", "Co₂Si relaxed to a volume 6% under that of the measured structure from which it started."]}, "run_times": ["structure search with the learned potential PET-MAD and D3 (54 atoms): 142 s on 16 vCPUs (AMD EPYC).", "r²SCAN+rVV10 relaxation of a slab in our DFT code, 7 runs (24 to 54 atoms): 30 to 139 s each on 16 vCPUs (AMD EPYC, Intel Xeon).", "r²SCAN+rVV10 single point of a slab in our DFT code, 7 runs (24 to 54 atoms): 16 to 151 s each on 16 vCPUs (AMD EPYC)."]}